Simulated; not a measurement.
{"material": "amorphous Si₅₁B₃₇P₁₂ oxide", "nominal_atomic_percent": {"B": 12.87, "O": 65.22, "P": 4.17, "Si": 17.74}, "how_its_cells_were_made": "The learned potential PET-MAD-S 1.6 cooled 6 melts of about 100 atoms (starting temperature 4200 to 4500 K) at 120 K/ps, with its pressure corrected to DFT's, to 45% of their starting temperature, and then to 300 K in a few ps. VASP, in r²SCAN+rVV10 without spin, then relaxed each glass's atoms and volume at 0 K. Springs kept the hot anions from pairing. So fast a quench leaves more disorder than a real glass has, and the composition may really crystallise or unmix.", "cell": "Number 1 of 6. One cell's values scatter about the glass's.", "atoms_in_the_cell": {"B": 12, "O": 64, "P": 4, "Si": 18}, "structure": {"method": "A learned potential's quench, last relaxed in r²SCAN+rVV10 by our DFT code.", "cubic_cell_side_angstrom": 10.999, "positions_angstrom": {"B": [[5.51, 1.33, 8.57], [10.24, 4.59, 4.75], [6.75, 8.31, 5.65], [5.7, 5.61, 9.89], [7.27, 10.62, 6.22], [8.74, 8.44, 2.5], [4.37, 6.71, 0.62], [0.78, 3.69, 1.82], [3.47, 5.94, 2.88], [1.64, 5.59, 4.55], [8.1, 1.95, 6.21], [5.22, 0.27, 5.06]], "O": [[9.08, 7.53, 9.59], [8.97, 5.08, 4.67], [4.55, 6.15, 10.37], [4.1, 9.27, 2.6], [3.87, 9.53, 10.94], [2.37, 1.17, 0.6], [6.81, 6.35, 9.63], [1.62, 1.7, 4.72], [7.65, 9.36, 6.03], [6.02, 10.2, 1.18], [0.11, 0.98, 10.17], [4.04, 2.79, 5.25], [10.92, 3.47, 7.87], [6.72, 5.48, 3.55], [3.84, 0.29, 4.99], [4.3, 4.65, 7.09], [3.69, 8.73, 5.54], [5.0, 0.36, 9.39], [8.84, 5.13, 8.35], [10.17, 0.14, 1.47], [8.8, 8.44, 1.13], [5.9, 0.62, 3.92], [8.18, 0.61, 6.47], [3.47, 6.23, 1.47], [2.16, 5.56, 3.31], [6.0, 8.66, 4.42], [3.42, 1.92, 2.85], [2.39, 5.81, 5.66], [5.24, 7.77, 0.96], [4.75, 2.06, 7.72], [2.32, 2.96, 7.13], [3.94, 9.42, 8.05], [8.98, 5.38, 10.99], [6.84, 1.59, 8.71], [4.4, 2.82, 0.59], [0.36, 2.65, 2.58], [2.38, 0.02, 9.29], [10.32, 0.7, 4.02], [7.42, 7.06, 5.53], [10.86, 6.94, 0.44], [4.08, 6.91, 3.72], [1.92, 2.72, 9.58], [5.89, 10.95, 6.2], [3.55, 7.15, 7.52], [2.0, 5.2, 8.26], [0.28, 4.8, 10.08], [10.54, 9.47, 10.48], [10.82, 4.69, 1.56], [8.58, 2.92, 7.0], [4.39, 4.66, 3.05], [8.89, 9.61, 3.2], [5.8, 4.23, 9.79], [8.13, 1.18, 2.73], [8.58, 0.34, 10.36], [0.28, 5.45, 4.7], [8.59, 7.24, 3.12], [5.75, 8.13, 6.84], [2.02, 3.68, 1.29], [10.42, 3.23, 4.89], [8.97, 2.81, 9.59], [6.17, 4.67, 1.27], [7.5, 2.39, 5.06], [6.96, 2.32, 0.21], [6.23, 3.03, 3.0]], "P": [[10.56, 5.41, 0.2], [4.27, 8.39, 6.94], [4.89, 9.28, 1.19], [5.86, 4.5, 2.78]], "Si": [[4.48, 8.41, 4.01], [7.84, 1.72, 9.97], [6.99, 1.76, 3.69], [9.36, 3.58, 8.22], [7.99, 6.29, 4.27], [3.81, 10.3, 9.46], [10.07, 10.98, 10.87], [1.69, 1.23, 10.13], [5.81, 3.43, 0.19], [3.89, 3.09, 6.83], [8.39, 6.07, 9.57], [9.8, 8.12, 10.91], [0.18, 2.07, 4.09], [3.05, 2.42, 1.37], [3.19, 1.67, 4.42], [9.36, 0.12, 2.85], [1.44, 3.67, 8.35], [3.03, 5.67, 7.11]]}}, "density": {"method": "The volume that VASP's r²SCAN+rVV10 gave after the learned potential's quench.", "known_error": "It was 4% from the measured density (root mean square) in 45 oxide glasses and dense films.", "g_per_cm3": 2.23}, "thermal_conductivity": {"method": "Calculated by the harmonic theory of Allen and Feldman, in r²SCAN+rVV10 without spin, by our plane-wave PAW DFT code. That relaxed the cell's atoms again at its volume, to 0.003 eV/Å, and found its force constants by perturbation theory, at 500 eV and Γ. They were interpolated to 4×4×4 wavevectors, with the long-ranged forces of the Born charges. A mode's diffusivity sums its couplings to the others by the heat flux, and we gave that sum's delta function a Gaussian's standard deviation of 1.8 meV, which is four spacings of the lower half of the modes. The modes have Bose–Einstein statistics, and the structure is frozen at every temperature. Anharmonicity, the long free paths of sound waves, any electrons' heat and a film's interfaces are left out.", "known_error": "It usually reads low, and it failed its check on films. For about 55 bulk oxide glasses at room temperature, it gave a median 0.8 of the measured value, and 0.65 to 1.1 for eight in ten. About a quarter of those were measured as diffusivities, which we multiplied by our own heat capacities. For 19 oxide and nitride films the median was 0.8 too, but that range was 0.5 to 1.6, and it predicted the changes between one laboratory's films no better than assuming none. In–Zn and In–Ga–Zn oxides read 0.45 to 0.75, and no oxide of Hf or Zr could be checked. Other temperatures are nearly unchecked, and the cold values can be much lower still, as Si₃N₄'s was at 100 K.", "at_300_k_w_per_m_k": 0.784, "along_x_y_and_z_at_300_k_w_per_m_k": [0.83, 0.832, 0.689], "by_temperature_w_per_m_k": {"100 K": 0.39, "150 K": 0.537, "200 K": 0.643, "250 K": 0.722, "300 K": 0.784, "400 K": 0.873, "500 K": 0.932, "600 K": 0.972}}, "dielectric_response": {"method": "Perturbation theory in r²SCAN+rVV10 by our DFT code, on a shifted 2×2×2 mesh, with the ions' part from the harmonic modes at Γ. One soft mode can dominate that part in a cell.", "known_error": "These weren't themselves checked against measurements. In 356 oxide cells both constants were a median 2% above those of a method in VASP, whose static constant erred by about 25% against measured oxides. That one was 1.6 to 1.8 times too high for five of nine films with much La or Zr, and only 0.4 to 0.6 of the four highest measured constants, those of Nb₂O₅, SrTa₂O₆, LaLuO₃ and a bismuth borate.", "electronic_dielectric_constant": 2.21, "static_dielectric_constant": 4.06, "mean_born_charges_e": {"B": 2.31, "O": -1.58, "P": 3.49, "Si": 3.29}}, "run_times": ["r²SCAN+rVV10 relaxation, perturbation theory with a field and Allen–Feldman sums in our DFT code (98 atoms): 371 s on 16 vCPUs (AMD EPYC)."]}